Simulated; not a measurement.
{"property": "capture of carriers at a defect's level", "host": "β-Ga₂O₃", "formula": "Ga2O3", "space_group": "C2/m", "defect": "C on a site of O", "symbol": "C_O", "level": "(+2/+1)", "lies_on": "site 3 of O's 3 kinds (3 Ga at a mean 1.87 Å in the crystal)", "method": "Every value is calculated by DFT, and not measured, in our plane-wave PAW DFT code. Each is under its method's name: the screened hybrid HSE06; DD-r²SCAN, which is r²SCAN with a share of 1/ε∞ = 0.265 of unscreened exact exchange; the middle-range hybrid HISS; or plain r²SCAN, whose gap is too narrow. The cell has 170 sites, on r²SCAN's lattice, with one mean-value k-point and smooth cutoffs centred on 510 eV (HSE06 and HISS) and 540 eV (DD-r²SCAN and r²SCAN). Each charge's start came from a search of many sites, shapes and spins in r²SCAN and HSE06, on an earlier build. HSE06 relaxed those starts. To find two states that a downhill path joins, one charge's structure is then given the other charge and relaxed. Each method relaxed both states at those spins, and followed each along the line through the minima, with closed shells kept unpolarised. Lower electronic states were searched for at both minima's structures, and not at the other points. The points take a looser SCF tolerance than the default, which moved a test's energy by under 0.2 meV. Where the carrier leaves its orbital on the defect, the difference of the two curves is extended as a straight line. Levels have Kumagai and Oba's correction (Phys. Rev. B 89, 195205), and count from that method's own band edges. The ions beyond the cell are added, as a second vibration that a point charge displaces, to the relaxation energies, Huang–Rhys factors, light, barriers and cross-sections. Cross-sections follow Alkauskas, Yan and Van de Walle (Phys. Rev. B 90, 075202), on each method's anharmonic curves. All take HSE06's electron–phonon coupling with the bands within 26 meV of the edge, uncorrected for the cell's charge, and a point charge's Sommerfeld factor at HSE06's harmonic mean mass. That analysis is by our own code. There is no spin–orbit coupling, dispersion term, vibrational entropy or narrowing of the gap by vibrations.", "lab_check": {"result": "This kind missed most of the marks that were set before it was compared with measurements. Only its levels passed. The figures are HSE06's, mostly for Si, Ge and GaN, and no gate oxide or silicon nitride was checked.", "levels": "Passed in HSE06 and DD-r²SCAN, and missed in the other two. 55 of 57 were found, and missed by 0.13 eV on average (10% of the gap), and by up to 0.67. DD-r²SCAN's missed by 0.13, HISS's by 0.18 and r²SCAN's by 0.28. Differences within a host missed by 0.14 eV, which is 90% of their mean size, though those over 0.2 eV had the right sign in 93% of pairs. The only three in oxides (Ga₂O₃ and ZnO) were all about 0.4 eV too shallow (34 to 71% of their depth). HSE06's gaps of GaN and AlN are 8% too narrow, and the other hybrids' 5 to 16% too wide. Oxides' gaps may be further off.", "relaxation_energies": "Missed. 20 were too large by 0.17 eV on average (53% of the measured mean), as an offset and not a factor, and the other hybrids' were larger still. In GaN about 0.07 eV of that comes from how the measured ones are defined. Changes within a host were good to 28%, and those over 0.1 eV had the right sign in 96% of pairs. Ten phonon energies were 37% too low, largely as they leave out the ions beyond the cell.", "light": "Missed. All 16 energies were too low, by 0.45 eV on average (17%; DD-r²SCAN's missed by 12% and HISS's by 11%) and by up to 1.3 in ZnO, though changes over 0.2 eV within a host all had the right sign. Ten widths in GaN were within 11% on average, but their order was unreliable.", "cross_sections": "Missed badly. 30 of 44 got a value. The 16 that release under three times their relaxation energy were off by a median factor of 10, and by up to 10⁵. The other 14 were off by a median factor of about 6,000, and by up to 10¹⁰ or more, nearly all too low, as were all 7 at attractive centres.", "barriers": "Missed. The cross-sections' own had a value for only 11, which missed by 0.02 eV on average, or as much as their size. Of the 16 classical barriers on the curves, 8 were under 0.1 eV, and the rest were 0.12 to 2.3 eV. So a high barrier or a small cross-section here doesn't show that the real capture is slow."}, "known_error": "A random sample, of 69 levels of 25 defects, was repeated in HSE06 in a cell about twice as large, at one k-point. In gaps over 2 eV the levels moved by 0.3% of the gap on average, the relaxation energies by 1.5% of their mean and the barriers by 5% of theirs. In narrower gaps those were 1.3%, 7% and 27%, the last mostly in a few cases. Cross-sections typically moved under twofold, but at worst by over 10⁵ (in Ge). By the later, fuller set of those repeats, about one in nine distances between the minima, and one in seven Huang–Rhys factors, moved by 10% or more. Searching 26 crossings in all coordinates changed their barriers by about 20% of their mean, and lowered 5 by over 0.1 eV. In a small cell, VASP's HSE06 repeated 172 sums of the two relaxation energies to 0.3% of their mean in the wider gaps, and to 0.5% in the narrower. In one more it ended in another electronic state, and was 55% higher. A barrier that rests on an extended curve is rough. Searching 61 defects again, with three times the random moves, found a lower state at 7 of their 183 stable charges (4%).", "definitions": "Q is the mass-weighted distance along the straight line from the higher charge's minimum (x = 0) to the lower's (x = 1). A charge's relaxation energy is its energy at the other's structure above its own minimum. Its phonon energy is from the cell's curvature along Q about that minimum, and its Huang–Rhys factor counts the phonons in its relaxation. A barrier on the curves is the least classical energy at which the two states meet, with the carrier at its band's edge. Tunnelling or a crossing off the line can make a real activation energy far lower, and a repulsive centre's field adds to it. Marcus's is (released − λ)²/4λ, for the mean relaxation energy λ, where the two are within twofold. A capture is inverted if it releases more than the final charge's relaxation energy. Light's energies are vertical ones, between the level and that band's edge. They're given where they lie in the gap and both charges keep the carrier on the defect, and don't show that it glows. A width is at half height, for a Gaussian. It takes one vibration along the line for all those in the cell, and so is narrower than they would give wherever soft and stiff ones both take part. A cross-section is for direct capture by many phonons alone, into one final structure, and is the coefficient over √(3kT/m), with the density-of-states mass. It leaves out capture through excited or hydrogen-like states, other vibrations, Auger capture and light, so a real one can be far larger. The carrier is taken to be in its band, though many oxides trap holes by themselves. A host's atom between the sites, with an empty site beside it, has sometimes just swung aside by about 1 Å, with its bonds whole. A small v is a vacancy.", "notes_with_values_in_HSE06_unless_they_name_another_method": ["In this host HSE06 traps a hole with no defect, about 0.24 eV from its band's edge. So a defect binds one only by as much as its level is deeper than that.", "Some of these results are doubtful; see the notes after them."], "band_gap_eV": {"HSE06": 4.21, "DD-r²SCAN": 5.54, "HISS": 5.39, "r²SCAN": 3.02}, "level_above_valence_band_eV": {"HSE06": 1.44, "DD-r²SCAN": 2.02, "HISS": 2.04, "r²SCAN": 0.51}, "distance_between_the_minima_u½Å": {"HSE06": 3.35, "DD-r²SCAN": 3.28, "HISS": 3.3, "r²SCAN": 3.25}, "longest_move_of_an_atom_Å": {"HSE06": 0.24, "DD-r²SCAN": 0.24, "HISS": 0.24, "r²SCAN": 0.24}, "part_of_each_relaxation_energy_from_ions_beyond_the_cell_eV": 0.3, "states": [{"charge": 2, "net_spin_μB": 0, "structure_in_HSE06": "One C lies 0.92 Å from a 3-fold site of O, with 1 O at 1.30 Å and 2 Ga at 2.01 Å. Of the host's other atoms, these have drawn apart: Ga–O from 1.94 to 2.55 Å.", "relaxation_energy_eV": {"HSE06": 1.41, "DD-r²SCAN": 1.52, "HISS": 1.61, "r²SCAN": 1.11}, "phonon_energy_meV": {"HSE06": 30, "DD-r²SCAN": 32, "HISS": 32, "r²SCAN": 28}, "Huang_Rhys_factor": {"HSE06": 41.0, "DD-r²SCAN": 42.0, "HISS": 44.0, "r²SCAN": 32.0}}, {"charge": 1, "net_spin_μB": 1, "structure_in_HSE06": "One C lies 0.74 Å from a 3-fold site of O, with 1 O at 1.44 Å and 3 Ga at 1.97 to 2.27 Å.", "relaxation_energy_eV": {"HSE06": 1.62, "DD-r²SCAN": 1.69, "HISS": 1.73, "r²SCAN": 1.49}, "phonon_energy_meV": {"HSE06": 33, "DD-r²SCAN": 34, "HISS": 34, "r²SCAN": 31}, "Huang_Rhys_factor": {"HSE06": 44.0, "DD-r²SCAN": 45.0, "HISS": 46.0, "r²SCAN": 42.0}}], "electron_capture": {"reaction": "C_O(+2) + e⁻ → C_O(+1)", "centre": "attractive", "energy_released_eV": {"HSE06": 2.77, "DD-r²SCAN": 3.52, "HISS": 3.35, "r²SCAN": 2.51}, "barrier_rests_on_an_extended_curve_in": "HSE06", "Marcus's_barrier_eV": {"HSE06": 0.26, "DD-r²SCAN": 0.57, "HISS": 0.42, "r²SCAN": 0.28}, "emitted_light_eV": {"HSE06": 1.14, "DD-r²SCAN": 1.83, "HISS": 1.62, "r²SCAN": 1.02}, "its_width_at_0_K_eV": {"HSE06": 0.59, "DD-r²SCAN": 0.61, "HISS": 0.62, "r²SCAN": 0.58}, "absorbed_light_that_frees_the_carrier_eV": {"HSE06": 4.18, "DD-r²SCAN": 5.03, "HISS": 4.96}, "doubts_on_the_cross_section": "With the coupling at C_O(+2) instead, HSE06 gives 1.7e-17 cm². An attractive centre often captures much faster through its hydrogen-like states.", "direct_multiphonon_cross_section_at_300_K_cm²": {"HSE06": 1.9e-16, "DD-r²SCAN": 6.4e-20, "HISS": 1.1e-18, "r²SCAN": 5.2e-16}, "its_range_among_the_hybrids_in_decades": 3.5, "in_HSE06": {"coupling_eV_per_u½Å": 0.018, "coupling_taken_at": "C_O(+1)", "Sommerfeld_factor_at_300_K": 15.0, "coefficient_at_300_K_cm³_per_s": 4.3e-09, "cross_section_cm²": {"150 K": 7e-17, "450 K": 4.5e-16}, "its_activation_energy_near_300_K_eV": 0.05}}, "hole_capture": {"reaction": "C_O(+1) + h⁺ → C_O(+2)", "centre": "repulsive", "energy_released_eV": {"HSE06": 1.44, "DD-r²SCAN": 2.02, "HISS": 2.04, "r²SCAN": 0.51}, "barrier_on_the_curves_eV": {"HSE06": 0.0, "DD-r²SCAN": 0.06, "HISS": 0.04}, "Marcus's_barrier_eV": {"HSE06": 0.0, "DD-r²SCAN": 0.03, "HISS": 0.02, "r²SCAN": 0.12}, "emitted_light_eV": {"DD-r²SCAN": 0.51, "HISS": 0.44}, "absorbed_light_that_frees_the_carrier_eV": {"HSE06": 3.06, "DD-r²SCAN": 3.71, "HISS": 3.77, "r²SCAN": 2.0}, "doubts_on_the_cross_section": "A point charge overstates the repulsion of so heavy or weakly screened a carrier.", "direct_multiphonon_cross_section_at_300_K_cm²": {"HSE06": 3.7e-20, "DD-r²SCAN": 7.8e-21, "HISS": 1.3e-20, "r²SCAN": 6.1e-22}, "its_range_among_the_hybrids_in_decades": 0.7, "in_HSE06": {"coupling_eV_per_u½Å": 0.0073, "coupling_taken_at": "C_O(+2)", "Sommerfeld_factor_at_300_K": 1.4e-05, "coefficient_at_300_K_cm³_per_s": 2.2e-13, "cross_section_cm²": {"150 K": 1.4e-21, "450 K": 1.6e-19}, "its_activation_energy_near_300_K_eV": 0.1}}, "agreement_between_methods": {"the_level_lies": {"in the gap's lower half": "HSE06, DD-r²SCAN, HISS and r²SCAN"}, "the_lower_barrier_on_the_curves_is": {"the hole's": "HSE06, DD-r²SCAN, HISS and r²SCAN"}, "the_electron's_capture_is": {"inverted": "HSE06, DD-r²SCAN, HISS and r²SCAN"}, "the_hole's_capture_is": {"inverted": "HSE06, DD-r²SCAN and HISS", "not inverted": "r²SCAN"}, "range_of_λ_among_the_hybrids_as_percent_of_its_mean": 10}, "atoms_in_HSE06": {"orbital_that_takes_the_carrier": "By Löwdin's projections at x = 0.5 and one k-point, which can make like atoms differ, it has 55% on C1 (mostly p), 11% on O1 (mostly p) and 6% on Ga3 (mostly p), and 1% on the half of the atoms that is furthest from the defect.", "bonds_and_near_distances_that_change_most_Å_from_+2_to_+1": ["Ga3–C1 2.709 → 2.267", "Ga5–O1 2.549 → 2.317", "C1–O1 1.300 → 1.443", "Ga6–O1 2.073 → 1.999", "Ga3–O2 1.852 → 1.922", "Ga4–O1 2.054 → 1.992"], "columns": "atom | place at x = 0, in Å from the defect's middle | move to x = 1, in Å | moments at x = 0 and 1, in μB | Bader charges likewise", "nearest_atoms": ["C1 | 0.00 0.00 0.00 | -0.22 -0.01 0.11 | 0.00 0.49 | 0.13 -0.42", "O1 | -0.10 0.00 -1.30 | 0.07 0.00 -0.03 | 0.00 0.08 | -1.28 -1.24", "Ga1 | 0.62 -1.61 1.02 | -0.06 0.04 0.00 | 0.00 0.04 | 1.84 1.81", "Ga2 | 0.59 1.61 1.04 | -0.04 -0.05 -0.01 | 0.00 0.04 | 1.84 1.81", "Ga3 | -2.65 0.01 0.54 | 0.20 -0.01 -0.05 | 0.00 0.10 | 1.99 1.96", "Ga4 | -0.97 1.64 -2.17 | 0.09 -0.05 0.01 | 0.00 0.01 | 1.97 1.97", "Ga5 | 2.43 -0.02 -1.60 | -0.15 0.01 0.06 | 0.00 0.01 | 2.01 2.02", "Ga6 | -0.97 -1.66 -2.19 | 0.08 0.06 0.02 | 0.00 0.01 | 1.97 1.97", "O2 | -4.37 0.00 -0.17 | 0.11 0.00 0.00 | 0.00 0.00 | -1.35 -1.35"]}, "curves_in_HSE06": {"columns": "x | Q in u½Å | the cell's energy in eV above its own minimum, of C_O(+2) | of C_O(+1). Brackets mark a point that the curve leaves out, as one charge's electrons are changing their state there or before it, and a dash one that wasn't obtained.", "points": ["-1.50 | -5.02 | 2.590 | –", "-1.09 | -3.63 | 1.389 | –", "-0.70 | -2.36 | 0.595 | (3.384)", "-0.34 | -1.15 | 0.142 | 2.308", "0.00 | 0.00 | 0.000 | 1.328", "0.25 | 0.84 | 0.075 | 0.762", "0.50 | 1.67 | 0.294 | 0.345", "0.75 | 2.51 | 0.645 | 0.088", "1.00 | 3.35 | 1.109 | 0.000", "1.32 | 4.41 | 1.827 | 0.147", "1.64 | 5.48 | (2.637) | 0.616", "1.95 | 6.52 | – | 1.431", "2.25 | 7.51 | – | 2.598"]}, "host_crystal": {"primitive_cell_Å": ["0.0000 3.0398 0.0000", "-1.3888 0.0000 5.6410", "6.1283 -1.5199 0.0022"], "supercell_matrix": [[-2, -2, -1], [-4, 1, 0], [1, -1, -2]], "nearest_image_Å": 12.6, "means_over_directions_in_r²SCAN": {"optical_permittivity": 3.78, "static_permittivity": 11.0, "mean_longitudinal_optical_phonon_meV": 80}, "masses_of_one_band_and_valley_in_HSE06": {"electron": {"density_of_states": 0.27, "harmonic_mean": 0.27}, "hole": {"density_of_states": 3.7, "harmonic_mean": 3.6}}}, "notes_on_the_results": {"notes_with_values_in_HSE06_unless_they_name_another_method": ["This C_O(+2) lies 1.21 eV above the lowest that was found at that charge, which lies on site 1 of O's 3 kinds (3 Ga at a mean 1.91 Å in the crystal). The level between the two charges' lowest states, which needs a change of site, is at 2.65 eV from the valence band's edge.", "C_O(+2) is never the lowest charge (a negative U), by at least 0.06 eV: +4 and 0 are equal at 2.31 eV from the valence band's edge, though their lowest states and its own aren't all on one kind of site.", "At its own structure C_O(+2) has a lower electronic state than the one whose values are given: by 0.02 eV in DD-r²SCAN (net spin 0 μB).", "At the other charge's structure C_O(+2) has a lower electronic state than the one whose values are given: by 0.21 eV in HSE06 (net spin 2 μB), 0.37 eV in DD-r²SCAN (net spin 2 μB), 0.27 eV in HISS (net spin 2 μB) and 0.22 eV in r²SCAN (net spin 2 μB).", "C_O(+1) is never the lowest charge (a negative U), by at least 0.40 eV: +4 and 0 are equal at 2.31 eV from the valence band's edge."]}, "run_times": ["HSE06 relaxation and search for lower electronic states in our DFT code, 4 runs (170 atoms): 22 to 28 s each on one H100.", "HSE06 in our DFT code: both charges' relaxations, the points of both curves, and the searches for lower electronic states (170 atoms): 236 s on one H100.", "HSE06 relaxation of the perfect supercell, and band edges in the primitive cell, in our DFT code (170 atoms): 19 s on one H200.", "HSE06 electron–phonon couplings with the band edges in our DFT code (170 atoms): 164 s on one H100.", "DD-r²SCAN in our DFT code: both charges' relaxations, the points of both curves, and the searches for lower electronic states (170 atoms): 573 s on one H100.", "DD-r²SCAN relaxation of the perfect supercell, and band edges in the primitive cell, in our DFT code (170 atoms): 17 s on one H200.", "HISS in our DFT code: both charges' relaxations, the points of both curves, and the searches for lower electronic states (170 atoms): 302 s on one H100.", "HISS relaxation of the perfect supercell, and band edges in the primitive cell, in our DFT code (170 atoms): 51 s on one H200.", "r²SCAN in our DFT code: both charges' relaxations, the points of both curves, and the searches for lower electronic states (170 atoms): 1,031 s on 32 vCPUs (AMD EPYC).", "r²SCAN relaxation of the perfect supercell, and band edges in the primitive cell, in our DFT code (170 atoms): 20 s on 32 vCPUs (AMD EPYC)."]}